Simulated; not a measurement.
{"formula": "Li2PdSe2", "space_group": "Cmc2_1", "property": "refractive index and optical absorption", "method": {"name": "r²SCAN by independent particles, moved to HSE06's gap, without excitons, local fields, phonons or spin–orbit coupling", "program": "dft", "known_error": "In our tests on 54 crystals with direct gaps over 1.2 eV, it missed the refractive index measured below the gap by 3% on average, while Abbe numbers were about a quarter too high, and absorption near the edge was often only half the measured."}, "notes": ["The onsets share the error of HSE06's gap. In our tests on nine compounds of Pd, Pt or Ir without moments, none an oxide, fluoride or chloride, HSE06 missed the measured gap by 0.3 eV on average, either way.", "Coordinates of k are in the reciprocal axes of the conventional cell."], "caution": "Some of these results are doubtful; see the notes after them.", "structure": {"cell": {"a": 3.669, "b": 8.917, "c": 11.981}, "sites": [["Li", "4a", 0, 0.0684, 0], ["Li", "4a", 0, 0.3453, 0.2556], ["Pd", "4a", 0, 0.3613, 0.8497], ["Se", "4a", 0, 0.0559, 0.2242], ["Se", "4a", 0, 0.2199, 0.4754]], "relaxed_in": "r²SCAN", "starting_structure": "a guess, made by putting other elements into another crystal's structure, and relaxing or resizing it with learned potentials"}, "values": {"refractive_index_at_long_wavelengths": 2.81, "electronic_permittivity": 7.92, "refractive_index_at_589_nm": 3.77, "refractive_index_at_589_nm_by_polarisation": {"along a": 4.27, "along b": 2.82, "along c": 4.07}, "birefringence_at_long_wavelengths": 0.772, "birefringence_at_589_nm": 1.445, "abbe_number": null, "onset_of_direct_absorption_at_1_per_μm_eV": 1.99, "onset_above_band_gap_eV": 0.64, "onset_of_direct_absorption_at_10_per_μm_eV": 2.19, "direct_absorption_at_589_nm_per_μm": 4.8, "efficiency_of_an_ideal_solar_cell_0.5_μm_thick_by_direct_absorption_percent": 14.0}, "ground_state": {"method": "r²SCAN", "program": "dft", "energy_above_hull_meV_per_atom": 70, "magnetic_order": "none"}, "notes_on_the_results": {"notes": ["Every transition is moved up by 0.73 eV, which makes the least direct gap 1.96 eV, as in HSE06. The band gap in HSE06 is 1.35 eV, and without phonons nothing is absorbed between the two.", "The transition across r²SCAN's least direct gap, at a point near k = (0.23, 0, 0), is weak: its Kane energy 2|p|²/m is 0.67 eV, as a mean over polarisations (0.02 along a, 0.20 along b and 1.8 along c). That is summed over the 2 transitions within about 0.03 eV of the lowest. The first transition at that point whose mean Kane energy is 1 eV or more lies 1.08 eV higher.", "Some polarisation reaches 1 per μm at 1.97 eV, and at 2.08 eV all of them do, a spread of 0.11 eV. By axis, it is first reached at 2.07 eV along a, 2.08 eV along b and 1.97 eV along c.", "Up to 9 eV, the mean ε₂, smoothed by 0.1 eV, has peaks of 11 at 3.0 eV, 4.7 at 4.4 eV, 7.7 at 5.5 eV and 4.5 at 8.6 eV.", "Light of 589 nm lies above the direct gap, so the index there is the real part of a complex one, which we haven't tested and which can change fast with the wavelength. The mean index rises by 0.0630 from 656 to 486 nm, for an Abbe number of 44.2, which doesn't count, since the crystal absorbs at or near those wavelengths.", "Sunlight (AM1.5G) offers 34.8 mA/cm² above the band gap of 1.35 eV, of which a film 500 nm thick on a mirror, with no reflection at its front, absorbs 14.8 by direct transitions. With only the radiative loss of a perfect absorber with that gap, a film's efficiency would be 14.0%. With so indirect a gap a real film also absorbs with a phonon's help, as silicon does, and could be far more efficient.", "The remaining notes are on the crystal's structure and ground state.", "The crystal's relaxation moved far from the starting structure.", "At its size, the gap in r²SCAN is typically 20 to 40% too narrow, by our tests, and can be under half the real one."]}, "run_times": {"this_property": ["HSE06 single point with band energies (10 atoms, 96 k-points, bands at 3 k-points): 19 s on 16 vCPUs (AMD EPYC).", "r²SCAN single point with independent-particle optics (10 atoms, 160 k-points, 40-point k-mesh for the optics, 105 bands, k·p interpolation between the k-points): 1.7 min on 4 vCPUs (Intel Xeon).", "r²SCAN single point with independent-particle optics (10 atoms, 160 k-points, 1 k-point for the optics, 25 empty bands): 50 s on 4 vCPUs (Intel Xeon).", "Together these used 15 vCPU-minutes."]}}